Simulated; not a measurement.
{"formula": "PdSi3As2", "space_group": "P1", "property": "band gap", "method": {"name": "HSE06, without phonons or spin–orbit coupling, but for the values that name the coupling", "program": "dft", "known_error": "In our tests on nine compounds of Pd, Pt or Ir without moments, none an oxide, fluoride or chloride, HSE06 missed the measured gap by 0.3 eV on average, either way."}, "notes": ["HSE06's band edges were sought on its k-mesh, at points where the ground state's bands lie at or near their edges, and where its own levels pointed to a narrower gap. So a place that symmetry doesn't fix is usually taken from those bands, and is only rough.", "The change that spin–orbit coupling makes to the gap is from HSE06 made self-consistent with it.", "Coordinates of k are in the reciprocal axes of the conventional cell."], "caution": "The crystal's structure or ground state is in some doubt; see the notes after the results.", "structure": {"cell": {"a": 4.964, "b": 5.722, "c": 8.325, "alpha": 92.17, "beta": 92.98, "gamma": 108.15}, "sites": [["Pd", "1a", 0, 0, 0], ["Pd", "1a", 0.1392, 0.2733, 0.4272], ["Si", "1a", 0.1948, 0.7444, 0.8359], ["Si", "1a", 0.3212, 0.0421, 0.2353], ["Si", "1a", 0.4836, 0.3093, 0.6577], ["Si", "1a", 0.7283, 0.6173, 0.1024], ["Si", "1a", 0.8077, 0.247, 0.1874], ["Si", "1a", 0.8165, 0.8994, 0.5007], ["As", "1a", 0.3376, 0.4094, 0.914], ["As", "1a", 0.4367, 0.6793, 0.3136], ["As", "1a", 0.6417, 0.9888, 0.7513], ["As", "1a", 0.9396, 0.5597, 0.5933]], "relaxed_in": "r²SCAN", "starting_structure": "a calculated one from the Alexandria database"}, "values": {"band_gap_eV": 0.1, "gap_type": "indirect", "valence_top_at": "near k = (0.43, −0.61, 0.16)", "conduction_bottom_at": "Γ", "least_direct_gap_eV": 0.64, "least_direct_gap_at": "near k = (0.29, 0.07, −0.49)", "band_gap_with_spin_orbit_eV": 0.09, "least_direct_gap_with_spin_orbit_eV": 0.62}, "ground_state": {"method": "r²SCAN", "program": "dft", "energy_above_hull_meV_per_atom": 83, "band_gap_eV": 0.0, "magnetic_order": "none"}, "notes_on_the_results": {"notes": ["The remaining notes are on the crystal's structure and ground state.", "The ground state's bands, in r²SCAN, touch or overlap only slightly, and that functional can close a real gap."]}, "run_times": {"this_property": ["HSE06 single point with band energies, 14 runs (12 atoms): from 27 s (24 k-points, bands at 15 k-points) to 56 s (60 k-points, bands at 15 k-points) on 16 vCPUs (AMD EPYC), summing to 9.8 min.", "r²SCAN+SOC single point with band energies (12 atoms, 120 k-points, with a search for the band edges over many further k-points): 45 s on 16 vCPUs (AMD EPYC).", "HSE06+SOC single point with band energies, 4 runs (12 atoms, 60 k-points): from 3.5 min (bands at 3 k-points) to 4.3 min (bands at 15 k-points) on 32 vCPUs (AMD EPYC), summing to 16 min.", "Together these used 11 vCPU-hours."]}}